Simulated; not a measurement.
{"formula": "Cu3PSe4", "space_group": "Pmn2_1", "property": "phonon spectrum", "method": {"name": "harmonic phonons by finite displacements in r²SCAN", "program": "The DFT code for the forces and phonopy 4.13 for the interpolation, with our own scripts for the force constants and sums", "known_error": "In our tests of r²SCAN on insulators without moments, the highest optical frequency at Γ, without any longitudinal shift, was typically 1.3% from the measured one (91 crystals) and the entropy at 298 K 1.2% (62), with nine in ten within about 6 and 4%, but one soft polar mode was 30% too low."}, "notes": ["The force constants are from frozen waves at 8 distinct wavevectors, on a superlattice that is at least 12 Å across.", "The LO–TO splitting is from Born charges and ε∞ found by perturbation theory with r²SCAN.", "The optical frequencies at Γ are without the shift of the longitudinal modes.", "The sums over the modes are given whether or not the crystal survives to each temperature, and leave out anharmonicity and thermal expansion.", "An instability between the calculated wavevectors could be missed, as could a weak one to a uniform strain.", "The Debye temperature is that of a Debye spectrum with the same mean frequency, and can lie far from the usual one, which rests on the sound waves.", "The dispersion's lines are in the reciprocal axes of the conventional cell, and run from Γ up to the wave that doubles the primitive cell. A point with * is interpolated, which is least sure for the lowest branches, and can make a real mode imaginary. At ζ = 0 the longitudinal modes have their shift for that direction.", "Wavevectors q are in the reciprocal axes of the conventional cell.", "The remaining notes are on the crystal's structure and ground state.", "r²SCAN puts Cu's and Ag's filled d levels too high, so such a compound's gap is typically 0.6 to 1.1 eV too narrow, and can close."], "structure": {"cell": {"a": 7.675, "b": 6.668, "c": 6.377}, "sites": [["Cu", "2a", 0, 0.1539, 0], ["Cu", "4b", 0.2465, 0.3242, 0.4897], ["P", "2a", 0, 0.8275, 0.4989], ["Se", "2a", 0, 0.1453, 0.623], ["Se", "2a", 0, 0.8214, 0.1423], ["Se", "4b", 0.2427, 0.6639, 0.6168]], "relaxed_in": "r²SCAN", "starting_structure": "a measured one from the Crystallography Open Database"}, "values": {"has_imaginary_modes": false, "highest_frequency_cm-1": 380, "optical_frequencies_at_gamma_cm-1": [49, 56, 57, 59, 66, 67, 68, 70, 84, 89, 94, 99, 100, 108, 126, 135, 138, 138, 151, 157, 165, 169, 172, 175, 180, 182, 185, 185, 186, 194, 197, 198, 200, 201, 203, 209, 210, 214, 222, 341, 347, 349, 356, 365, 377], "highest_longitudinal_frequency_at_gamma_cm-1": 379, "frequencies_at_zone_boundary_cm-1": {"q = (0, 1/2, 0)": [41, 43, 45, 55, 55, 56, 60, 62, 63, 69, 81, 81, 92, 94, 98, 103, 109, 112, 132, 138, 142, 143, 161, 161, 174, 176, 177, 178, 181, 186, 186, 189, 193, 193, 195, 196, 200, 204, 208, 211, 215, 219, 346, 355, 356, 359, 360, 380], "q = (0, 0, 1/2)": [44, 44, 47, 47, 57, 57, 61, 61, 65, 65, 84, 84, 88, 88, 94, 94, 121, 121, 138, 138, 149, 149, 152, 152, 176, 176, 180, 180, 187, 187, 188, 188, 196, 196, 197, 197, 199, 199, 207, 207, 214, 214, 349, 349, 365, 365, 375, 375], "q = (1/2, 0, 0)": [44, 44, 46, 46, 61, 61, 67, 67, 74, 74, 82, 82, 97, 97, 100, 100, 107, 107, 135, 135, 144, 144, 160, 160, 169, 169, 181, 181, 182, 182, 184, 184, 196, 196, 200, 200, 205, 205, 206, 206, 217, 217, 344, 344, 355, 355, 361, 361], "q = (1/2, 1/2, 0)": [50, 50, 56, 56, 57, 57, 64, 64, 72, 72, 85, 85, 99, 99, 106, 106, 115, 115, 126, 126, 141, 141, 161, 161, 172, 172, 175, 175, 185, 185, 189, 189, 192, 192, 198, 198, 203, 203, 206, 206, 216, 216, 345, 345, 353, 353, 367, 367], "q = (0, 1/2, 1/2)": [52, 52, 57, 57, 60, 60, 63, 63, 68, 68, 81, 81, 86, 86, 90, 90, 132, 132, 137, 137, 139, 139, 152, 152, 177, 177, 180, 180, 189, 189, 191, 191, 193, 193, 195, 195, 200, 200, 206, 206, 211, 211, 357, 357, 363, 363, 373, 373], "q = (1/2, 1/2, 1/2)": [52, 52, 62, 62, 63, 63, 67, 67, 69, 69, 87, 87, 91, 91, 94, 94, 134, 134, 139, 139, 141, 141, 147, 147, 177, 177, 183, 183, 186, 186, 192, 192, 193, 193, 196, 196, 200, 200, 204, 204, 208, 208, 353, 353, 358, 358, 370, 370], "q = (1/2, 0, 1/2)": [56, 56, 60, 60, 60, 60, 64, 64, 67, 67, 87, 87, 91, 91, 98, 98, 126, 126, 127, 127, 148, 148, 150, 150, 175, 175, 181, 181, 187, 187, 191, 191, 194, 194, 198, 198, 201, 201, 208, 208, 210, 210, 352, 352, 354, 354, 369, 369]}, "dispersion_cm-1": {"(ζ, 0, 0)": {"ζ = 0": [0, 0, 0, 49, 56, 57, 59, 66, 67, 68, 70, 84, 89, 93, 99, 101, 108, 126, 135, 138, 140, 151, 157, 165, 169, 172, 175, 180, 182, 185, 185, 186, 194, 197, 198, 199, 201, 203, 209, 210, 214, 222, 347, 349, 350, 356, 365, 377], "ζ = 1/4*": [24, 24, 46, 56, 59, 60, 60, 66, 67, 70, 71, 88, 92, 93, 97, 104, 106, 117, 136, 138, 140, 149, 157, 163, 169, 170, 178, 180, 181, 184, 184, 187, 197, 197, 198, 200, 201, 204, 208, 208, 215, 221, 346, 347, 353, 354, 359, 372], "ζ = 1/2": [44, 44, 46, 46, 61, 61, 67, 67, 74, 74, 82, 82, 97, 97, 100, 100, 107, 107, 135, 135, 144, 144, 160, 160, 169, 169, 181, 181, 182, 182, 184, 184, 196, 196, 200, 200, 205, 205, 206, 206, 217, 217, 344, 344, 355, 355, 361, 361]}, "(0, ζ, 0)": {"ζ = 0": [0, 0, 0, 49, 56, 57, 59, 66, 67, 68, 70, 84, 89, 93, 99, 100, 108, 126, 135, 138, 141, 151, 157, 165, 169, 172, 175, 180, 182, 185, 185, 186, 194, 197, 198, 199, 201, 203, 209, 210, 214, 222, 341, 347, 349, 356, 367, 379], "ζ = 1/4*": [26, 26, 48, 54, 56, 61, 61, 63, 64, 65, 71, 81, 88, 89, 96, 101, 107, 130, 131, 138, 140, 147, 159, 164, 172, 173, 180, 181, 182, 182, 184, 186, 193, 194, 199, 200, 200, 203, 208, 211, 214, 221, 343, 351, 353, 356, 366, 379], "ζ = 1/2": [41, 43, 45, 55, 55, 56, 60, 62, 63, 69, 81, 81, 92, 94, 98, 103, 109, 112, 132, 138, 142, 143, 161, 161, 174, 176, 177, 178, 181, 186, 186, 189, 193, 193, 195, 196, 200, 204, 208, 211, 215, 219, 346, 355, 356, 359, 360, 380]}, "(0, 0, ζ)": {"ζ = 0": [0, 0, 0, 49, 56, 57, 59, 66, 67, 68, 70, 84, 89, 93, 99, 100, 109, 126, 135, 138, 138, 151, 157, 165, 169, 172, 175, 180, 182, 185, 185, 186, 194, 197, 198, 201, 202, 203, 209, 210, 214, 222, 341, 347, 355, 357, 365, 377], "ζ = 1/4*": [27, 27, 50, 55, 57, 59, 63, 64, 64, 65, 68, 84, 85, 93, 94, 96, 104, 132, 137, 139, 144, 151, 153, 159, 172, 175, 177, 182, 183, 185, 186, 187, 193, 196, 197, 199, 201, 203, 207, 208, 214, 219, 344, 348, 358, 365, 366, 378], "ζ = 1/2": [44, 44, 47, 47, 57, 57, 61, 61, 65, 65, 84, 84, 88, 88, 94, 94, 121, 121, 138, 138, 149, 149, 152, 152, 176, 176, 180, 180, 187, 187, 188, 188, 196, 196, 197, 197, 199, 199, 207, 207, 214, 214, 349, 349, 365, 365, 375, 375]}}, "density_of_states": {"bin_width_cm-1": 20, "percent_of_modes": [0, 1, 9, 11, 11, 3, 6, 7, 7, 19, 12, 0, 0, 0, 0, 0, 0, 8, 5]}, "mean_frequency_cm-1": 164, "mean_frequency_by_element_cm-1": {"Cu": 123, "P": 318, "Se": 156}, "debye_temperature_of_the_mean_frequency_K": 314, "widest_gap_cm-1": 119, "branch_groups": [{"branches": 42, "range_cm-1": [0, 222], "kinetic_energy_percent": {"Se": 55, "Cu": 43}}, {"branches": 6, "range_cm-1": [341, 380], "kinetic_energy_percent": {"P": 84, "Se": 15}}], "zero_point_energy_meV_per_atom": 30.5, "vibrational_free_energy_meV_per_atom": {"50 K": 30, "100 K": 25, "200 K": 4, "298 K": -28, "600 K": -169, "1000 K": -415}, "vibrational_entropy_J_per_K_mol_atoms": {"50 K": 4.8, "100 K": 13.3, "200 K": 26.7, "298 K": 35.7, "600 K": 52.6, "1000 K": 65.2}, "isochoric_heat_capacity_J_per_K_mol_atoms": {"50 K": 8.4, "100 K": 16.2, "200 K": 21.8, "298 K": 23.4, "600 K": 24.5, "1000 K": 24.8}, "isochoric_specific_heat_at_298_K_J_per_g_K": 0.348, "mean_on_site_force_constant_N_per_m": {"Cu": 68, "P": 201, "Se": 135}, "rms_displacement_along_one_axis_at_298_K_Å": {"Cu": 0.127, "P": 0.087, "Se": 0.098}, "rms_displacement_along_one_axis_at_0_K_Å": {"Cu": 0.053, "P": 0.047, "Se": 0.042}, "rms_displacement_by_axis_at_298_K_Å": {"Cu": {"a": 0.132, "b": 0.128, "c": 0.121}, "P": {"a": 0.09, "b": 0.088, "c": 0.084}, "Se": {"a": 0.1, "b": 0.099, "c": 0.094}}}, "ground_state": {"method": "r²SCAN", "program": "dft", "energy_above_hull_meV_per_atom": 0, "magnetic_order": "none"}, "notes_on_the_results": {"notes": ["The zone's boundary is listed only where a wave doubles the cell. The softest mode there has 52% of its kinetic energy on Se and 42% on Cu, and moves the atoms mostly along a. Cu moves furthest."]}, "run_times": {"this_property": ["r²SCAN single point, 119 runs: from 31 s (16 atoms, 192 k-points) to 2.1 min (32 atoms, 96 k-points) on 16 vCPUs (AMD EPYC), summing to 2.8 h.", "r²SCAN DFPT permittivity and Born charges with their ground state (16 atoms, 120 k-points, further k-points of its own for the field's response): 3.1 min on 16 vCPUs (AMD EPYC).", "phonopy, phonon spectrum and thermal properties from given force constants (16 atoms): 3 s on 4 vCPUs (AMD EPYC).", "phonopy, phonon density of states from given force constants (16 atoms): 2 s on 4 vCPUs (AMD EPYC).", "phonopy, phonon dispersion from given force constants (16 atoms): 1 s on 4 vCPUs (AMD EPYC).", "Together these used 46 vCPU-hours."]}}